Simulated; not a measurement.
{"formula": "La6CuSe5", "space_group": "C2/m", "property": "optical response and colour of a metal", "method": {"name": "r²SCAN+rVV10", "program": "dft", "known_error": "In our tests on 21 metals, its reflectance near 633 nm missed the measured one by 4 percentage points in the median, but by 19 to 28 in copper, TiN and AuAl₂, and in an earlier test by 38 in VN."}, "notes": ["The spectrum is that of independent particles, without local fields or spin–orbit coupling. The free electrons' damping isn't calculated, but taken as 0.1 eV. The transitions between bands are smeared by 0.1 eV, and their lifetimes, which would smooth peaks and dips, are left out.", "A reflectance is a flat surface's at normal incidence, and the colour is that of its mirror reflection in daylight. They and ε are means over polarisations. The film is free-standing and has that mean ε, and the sunlight is AM1.5G. The sphere is far smaller than the wavelength, and a value for a range is a mean over photon energy. The dip is the lowest clear local minimum from 390 to 750 nm, and its place is only rough.", "r²SCAN+rVV10 misplaces the f levels of La, so the transitions from or to them are unreliable.", "The lowest plasmon is taken as the first energy at which ε₁ rises through zero with an ε₂ under 2, or under 5 if that zero is sharp. The strongest peak of energy loss can lie far higher. Over 8 eV ε₁ often grazes zero, so the plasmon can be many eV wide, and another zero could have counted. Its energy hasn't been tested against measurement."], "values": {"unscreened_plasma_energy_of_free_electrons_eV": 2.13, "least_unscreened_plasma_energy_over_polarisations_eV": 1.91, "polarisation_of_plasmon_and_onset": "in the direction in which the crystal conducts best", "lowest_plasmon_eV": 11.53, "interband_onset_eV": null, "reflectance_percent": {"450 nm": 22, "550 nm": 14, "633 nm": 44, "650 nm": 47}, "permittivity_at_633_nm": {"ε1": -2.1, "ε2": 3.5}, "dip_in_reflectance": {"wavelength_nm": 530, "reflectance_percent": 13}, "interband_ε2": {"0.5 eV": 48, "0.75 eV": 48, "1 eV": 37, "1.25 eV": 15, "1.5 eV": 6.8, "2 eV": 3.2, "3 eV": 4.8, "5 eV": 6.4}, "plasmonic_quality_−ε1/ε2_at_633_nm": 0.6, "colour_CIELAB": {"L*": 53, "a*": 32, "b*": 0, "C*": 32}, "sunlight_absorbed_by_an_opaque_piece_percent": 51, "daylight_through_a_10_nm_film_percent": 75, "width_of_hyperbolic_range_eV": 0.0, "absorption_of_a_small_sphere_in_water_um2_per_um3": {"400 to 700 nm": 25, "700 to 1350 nm": 12}, "mean_interband_ε2_from_800_to_2500_nm": 31}, "structure": {"cell": {"a": 7.457, "b": 12.897, "c": 7.449, "beta": 109.54}, "sites": [["La", "4i", 0.2462, 0, 0.7519], ["La", "8j", 0.2459, 0.1645, 0.2461], ["Cu", "2a", 0, 0, 0], ["Se", "2d", 0, 0.5, 0.5], ["Se", "4g", 0, 0.3342, 0], ["Se", "4h", 0, 0.1702, 0.5]], "relaxed_in": "r²SCAN+rVV10", "starting_structure": "a calculated one from the Alexandria database"}, "ground_state": {"method": "r²SCAN+rVV10", "program": "dft", "energy_above_hull_meV_per_atom": 20, "magnetic_order": "none"}, "notes_on_the_results": {"notes": ["The free electrons' plasma energy is 2.13 eV (2.3 at 51° from a, 2.1 at 31° from c and 1.9 along b). The plasmon is given for light polarised in the direction in which the crystal conducts best. That polarisation's ε₁ first rises through zero at 0.33 eV, but with an ε₂ of 55 that is too damped to count as a plasmon. The lowest zero that is sharp, or has little loss, is the plasmon at 11.53 eV.", "Up to 8 eV, the mean ε₂ of the transitions between bands has a local peak of 8.4 at 6.0 eV. For light polarised in the direction in which the crystal conducts best, the ε₂ of the transitions between bands is already over 1 at 0.3 eV, the lowest energy that is looked at, so no onset is given. A clear window, in which it stays under 1 just above the plasmon, is looked for only where the plasmon lies under 5 eV.", "At 633 nm, depending on the polarisation, the reflectance runs from 40 to 49%, a contrast of 9 points.", "Between 0.5 and 5 eV, a small sphere of it in water absorbs with its most prominent peak at 1.96 eV, where its cross-section for each volume is 51 μm² per μm³ and ε is −2.7 + 3.6i for the polarisation that absorbs most. The sphere's plasmon needs ε₁ near −3.5 and a small ε₂.", "From 6.77 eV to 7.09 eV, ε₁ is negative for one polarisation and positive for another, and that is the widest of several such stretches. But to count as hyperbolic it has to be larger in size than ε₂ in both, and no such range is 0.05 eV wide. Within that stretch it comes nearest at 6.95 eV, where ε is −0.24 + 6.3i along b and 0.26 + 6.8i at 31° from a."]}, "run_times": {"this_property": ["r²SCAN+rVV10 single point with independent-particle optics (12 atoms, 192 k-points, 96-point k-mesh for the optics, 248 bands, k·p interpolation between the k-points): 86 s on 16 vCPUs (AMD EPYC)."]}}